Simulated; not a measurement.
{"formula": "Ti2Ni2IrPtGa2", "space_group": "P-4m2", "property": "magnetic moments under pressure", "method": {"name": "r²SCAN, from cells of slightly less and more volume with the shape and atoms relaxed, at 0 K", "program": "dft", "known_error": "In our tests of r²SCAN on three strongly magnetic metals, the net moment's fall with pressure was within 12% of the measured one in two of them, but three times too small in YFe₂, and in 29 crystals whose d ln m/d ln V was 1 or more, another meta-GGA found no magnetic order in half, and typically differed by a factor of two in the rest."}, "notes": ["The values leave out spin–orbit coupling."], "caution": "Some of these results are doubtful; see the notes after them.", "structure": {"cell": {"a": 4.403, "c": 5.674}, "sites": [["Ti", "2g", 0, 0.5, 0.2477], ["Ni", "1a", 0, 0, 0], ["Ni", "1c", 0.5, 0.5, 0.5], ["Ir", "1b", 0.5, 0.5, 0], ["Pt", "1d", 0, 0, 0.5], ["Ga", "2g", 0, 0.5, 0.7517]], "relaxed_in": "r²SCAN", "starting_structure": "a calculated one from the Open Quantum Materials Database"}, "values": {"log_moment_slope_with_log_volume": null, "hydrostatic_bulk_modulus_GPa": null}, "ground_state": {"method": "r²SCAN", "program": "dft", "energy_above_hull_meV_per_atom": 37, "magnetic_order": "ferromagnetic", "kind_of_order_is_decided_in_this_method": false}, "notes_on_the_results": {"notes": ["Under pressure the cell's shape doesn't follow smoothly, so the numbers that follow may be far off, and don't count as results. With 2% less and more volume (steps of 0.02 in ln V), and the shape and atoms relaxed, in the same magnetic order, the pressure changes by +4.21 and −3.85 GPa, which is a bulk modulus of 202 GPa. Each 1% of volume changes a by 0.39% and c by 0.22%. The integral of the spin density's size, which is 0.15 μB per atom, changes by −4.17% when squeezed and by +2.43% when stretched. Those make no single slope, as where the spin state changes. The squeezed side alone gives a d ln m/d ln V of 2.08 and the stretched side 1.21, and neither counts as a result.", "Its elastic constants didn't settle whether the structure is mechanically stable, and these results are for it with its symmetry kept.", "The remaining notes are on the crystal's structure and ground state.", "The magnetic order is undecided, since the lowest states are too close to rank with confidence. DFT often gives a metal weak moments that the real one lacks, so this one's may not be real.", "In the search of magnetic orders, one start lost its moments as it relaxed, and ended about 16 meV per atom below the ground state that is given, in another structure. So the crystal has a lower form."]}, "run_times": {"this_property": ["r²SCAN relaxation in a fixed cell, 7 runs (8 atoms, 768 k-points, spin-polarised): from 17 s (1 step) to 35 s (4 steps) on 16 vCPUs (AMD EPYC), summing to 3.0 min."]}}